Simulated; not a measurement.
{"title": "Cl₂ breaking its Cl–Cl bond, on a free monolayer of MoSe₂", "sort": "an etchant's dissociation", "process": "chemical etching, by neutral molecules or atoms in a vacuum, with no ions, light or solvent", "equation": "the surface + Cl₂(g) → Cl (held as an anion, with a Bader charge of -0.6, near the surface but with no covalent bond to it) + Cl (on 1 Se)", "notation": "A star marks an atom that is bound to the rest of the solid, a dot a dangling bond, and (g) one molecule or atom in the gas.", "surface": "a free monolayer of MoSe₂.", "molecules": ["Cl₂, chlorine"], "series": [{"series": "A molecule breaks one of its bonds on a bare surface (the surface: a free monolayer of MoSe₂)", "what_changes": "the etchant", "here": "Cl₂"}, {"series": "A molecule breaks one of its bonds on a bare surface (the etchant: Cl₂)", "what_changes": "the surface and its site", "here": "a free monolayer of MoSe₂"}], "method": {"slab": "The sheet has the bulk crystal's lattice, and one atom is held so that it can't drift. For this record DFT relaxed all but the 1 held atoms of the slab's 48 (Mo₁₆Se₃₂), in a periodic cell of 13.22 by 13.22 Å at 120° (1.51 nm²) that is 20 Å high.", "dft": "Plane-wave PAW DFT, with a cutoff of 510 eV (around which the plane waves fade out), a 2×2 mesh of k-points shifted from Γ by 0.5 and 0.5 of a step, Gaussian smearing of 0.01 eV and a dipole correction. Each gas is one molecule in a box, at the same cutoff. Structures were converged on r²SCAN+rVV10's own forces, to 0.03 eV/Å unless a doubt says otherwise, by our optimiser, in which a learned potential only chooses the next point. Each energy is then a single point with a search for lower electronic states, magnetic ones included. The values in HSE06-D3(BJ), rev-vdW-DF2 and RPBE are such single points on r²SCAN+rVV10's structures, and not those methods' own minima or saddles. RPBE has no dispersion term, so can put a state that dispersion binds, as it does a large adsorbed molecule, far too high.", "search": "Paths were searched with the potential PET-MAD (PET-MAD-S 1.6, learned from r²SCAN without spin), with D3(BJ) added. From 2 choices of reacting atoms it relaxed 98 poses with the bonds half made, tried to climb from 16 of them to saddles, and drove the bonds from 10 other starts, and found 14 paths, repeats included. The choices were of these sorts: with only Cl drawn to Se; with Cl drawn to Se and Cl to Se. 5 of the lowest paths were then tried in DFT. The record gives one that runs downhill from the gas if there is one, and otherwise the lowest, preferring those without side reactions. Each saddle has a negative curvature in DFT, and was followed down on both sides. A lower path, or another reaction altogether, may exist. Any barrier between the gas and the path's start wasn't searched for in DFT. Beside those counts, a second search from 39 new starts, with another learned potential, offered DFT two further paths. The lowest product was sought from poses of the whole gas, and then by 353 relaxations in another learned potential, with the fragments set down at random sites or as in like cases' products. DFT relaxed 6 of the forms that those searches gave. The times that are listed leave out those searches' runs on the potentials.", "zero_point_terms": "They are harmonic, from the vibrations of 7 atoms at and around the reacting bonds, with all the others held.", "warnings": "The optimiser's points go through the program's interface for dynamics, which can warn of a trajectory's energy whenever the search jumps to an unrelated structure. A real change of electronic state at a given structure shows against its single point, and is then listed as a doubt."}, "known_errors": ["This sort of step hasn't been checked against measurements. Where 17 saddles from the same search were set against experiments, mostly for small molecules on silicon and metals, r²SCAN+rVV10's energy from the gas was off by 0.38 eV on average (70% of their mean size), and too low in 16.", "In a random 44 steps with a whole barrier, a harder search from another seed moved that by a mean 0.04 eV (3%), and lowered no highest saddle by over 0.05 eV, but in two it found only a barrier 0.3 or 0.5 eV (5 or 48%) higher. Of eight with a partial or stray path, it lowered one by 1.05 eV (75% of those barriers' mean). Of 11 with no barrier, it gave a saddle in one. ", "Energies are electronic ones, extrapolated to no smearing, with no zero-point, thermal or entropy terms and no spin–orbit coupling. They hold for this slab and coverage, and the slab's size wasn't varied for this case.", "The usual search tries only some starts, at nearby pairs of sites, so for a dissociation it can miss a much easier route, such as an attack from another side or by a farther atom."], "reacting_bonds": {"mechanism_searched": "One Cl–Cl bond parts. The halves were drawn towards open atoms of the surface, but are free to end anywhere, or to part further.", "site_and_mechanism": "with only Cl drawn to Se", "bonds_to_break": ["Cl49–Cl50"], "pairs_that_the_search_drew_together": ["Se33–Cl49"]}, "outcome": "One saddle was found on the path.", "values": [{"quantity": "barrier", "definition": "The energy of the saddle less that of the path's start.", "eV": {"r²SCAN+rVV10": 1.06, "HSE06-D3(BJ)": 1.22, "rev-vdW-DF2": 0.94, "RPBE": 1.28}, "agreement": "The slab's 3 methods with dispersion span 0.28 eV, or 26% of r²SCAN+rVV10's value.", "zero_point_term_to_add_eV": {"r²SCAN+rVV10": -0.01}}, {"quantity": "saddle's energy from the gas", "definition": "The energy of the saddle less that of the reactants apart. It's negative where the saddle lies below the gas's level.", "eV": {"r²SCAN+rVV10": 0.77, "HSE06-D3(BJ)": 0.89, "rev-vdW-DF2": 0.63, "RPBE": 1.27}, "agreement": "The slab's 3 methods with dispersion agree on the sign, and span 0.26 eV, or 34% of r²SCAN+rVV10's value. RPBE, without dispersion, has the same sign as r²SCAN+rVV10.", "zero_point_term_to_add_eV": {"r²SCAN+rVV10": 0.0}}, {"quantity": "reverse barrier", "definition": "The energy of the saddle less that of the path's end.", "eV": {"r²SCAN+rVV10": 0.24, "HSE06-D3(BJ)": 0.32, "rev-vdW-DF2": 0.23, "RPBE": 0.24}, "agreement": "The slab's 3 methods with dispersion span 0.09 eV, or 38% of r²SCAN+rVV10's value.", "zero_point_term_to_add_eV": {"r²SCAN+rVV10": -0.01}}, {"quantity": "adsorption energy", "definition": "The energy of the path's start less that of the reactants apart. It's negative where the gas binds, before it reacts. Only places near the reacting sites were searched.", "eV": {"r²SCAN+rVV10": -0.29, "HSE06-D3(BJ)": -0.34, "rev-vdW-DF2": -0.31, "RPBE": -0.01}, "agreement": "The slab's 3 methods with dispersion agree on the sign, and span 0.05 eV, or 17% of r²SCAN+rVV10's value.", "zero_point_term_to_add_eV": {"r²SCAN+rVV10": 0.01}}, {"quantity": "reaction energy", "definition": "The energy of the path's end less that of the reactants apart. It's negative where the step releases energy. The product is the minimum in which this path ends, and may not be the lowest.", "eV": {"r²SCAN+rVV10": 0.52, "HSE06-D3(BJ)": 0.57, "rev-vdW-DF2": 0.4, "RPBE": 1.03}, "agreement": "The slab's 3 methods with dispersion agree on the sign, and span 0.17 eV, or 33% of r²SCAN+rVV10's value. RPBE, without dispersion, has the same sign as r²SCAN+rVV10.", "zero_point_term_to_add_eV": {"r²SCAN+rVV10": 0.01}}], "rate_constants": {"about": "log₁₀ of rates in s⁻¹ over one saddle at one site, by harmonic transition-state theory. Each takes its method's energies, and r²SCAN+rVV10's quantum vibrations of the atoms that the zero-point terms cover, with those under 50 cm⁻¹ raised to that. The spread is that of the methods with dispersion. It isn't the whole error, since tunnelling, other paths, anharmonic motion and the other atoms' entropy are left out. None is given where a barrier is too low for the theory, or from a molecule that the method binds by under 3kT. They haven't been checked against measurements, and aren't rates of growth or etching.", "tables": [{"of": "From the gas over the saddle. It's for a free site and an ideal gas at 1 Torr, and holds while adsorbed molecules mostly desorb again. None is given where they would mostly fill the site.", "rates": [{"celsius": 25, "log10_per_second": {"r²SCAN+rVV10": -11.1, "HSE06-D3(BJ)": -13.1, "rev-vdW-DF2": -8.7, "RPBE": -19.6}, "spread_in_decades": 4.4}, {"celsius": 250, "log10_per_second": {"r²SCAN+rVV10": -5.2, "HSE06-D3(BJ)": -6.3, "rev-vdW-DF2": -3.8, "RPBE": -10.0}, "spread_in_decades": 2.5}, {"celsius": 600, "log10_per_second": {"r²SCAN+rVV10": -1.9, "HSE06-D3(BJ)": -2.6, "rev-vdW-DF2": -1.1, "RPBE": -4.8}, "spread_in_decades": 1.5}]}, {"of": "From the path's start over the saddle. The molecule can desorb instead, so this doesn't rank gases by how readily they react.", "rates": [{"celsius": 25, "log10_per_second": {"r²SCAN+rVV10": -5.6, "HSE06-D3(BJ)": -8.3, "rev-vdW-DF2": -3.6, "RPBE": null}, "spread_in_decades": 4.7}, {"celsius": 250, "log10_per_second": {"r²SCAN+rVV10": 2.1, "HSE06-D3(BJ)": 0.5, "rev-vdW-DF2": 3.2, "RPBE": null}, "spread_in_decades": 2.7}, {"celsius": 600, "log10_per_second": {"r²SCAN+rVV10": 6.2, "HSE06-D3(BJ)": 5.3, "rev-vdW-DF2": 6.9, "RPBE": null}, "spread_in_decades": 1.6}]}, {"of": "Backwards from the path's end over the saddle.", "rates": [{"celsius": 25, "log10_per_second": {"r²SCAN+rVV10": 8.1, "HSE06-D3(BJ)": 6.9, "rev-vdW-DF2": 8.3, "RPBE": 8.2}, "spread_in_decades": 1.4}, {"celsius": 250, "log10_per_second": {"r²SCAN+rVV10": 9.9, "HSE06-D3(BJ)": 9.2, "rev-vdW-DF2": 10.0, "RPBE": 9.9}, "spread_in_decades": 0.8}, {"celsius": 600, "log10_per_second": {"r²SCAN+rVV10": 10.9, "HSE06-D3(BJ)": 10.4, "rev-vdW-DF2": 10.9, "RPBE": 10.9}, "spread_in_decades": 0.5}]}]}, "notes": ["A separate search over sites and conformers found no product of this equation alone that lies more than 0.05 eV below this path's."], "states": {"about": "All of these are r²SCAN+rVV10's, unless a key names another method. An atom's number is its place in the cell, and a bonded neighbour is any atom within about 1.3 times the sum of the covalent radii, which at a saddle can be a mere contact. Energies count from the surface before the step, with any arriving gas far away. An imaginary wavenumber is from DFT's curvature along a direction that the optimiser's model gave, so its size is a lower limit. A slab's gap and edges are those of the whole thin slab at its k-points, surface states and underside included, so they aren't the material's own. Those points omit Γ, so they can overstate even the slab's gap, and serve only to compare states. Where a molecule has no bound empty level, its LUMO is a state of its box. The dipole is the whole cell's, and is positive where its positive end is on top.", "in_order": [{"state": "the surface before the step", "is": "a minimum", "bonded_neighbours_Å": {"Se33": "Mo21 2.53, Mo20 2.53, Mo17 2.53"}, "bader_charges_e": {"Se33": -0.54}, "gap_eV": {"r²SCAN+rVV10": 1.65, "HSE06-D3(BJ)": 2.01}, "band_edges_from_the_vacuum_eV": {"r²SCAN+rVV10": {"highest_filled": -5.62, "lowest_empty": -3.97}, "HSE06-D3(BJ)": {"highest_filled": -5.77, "lowest_empty": -3.77}}, "dipole_e_Å": 0.0}, {"state": "the arriving gas", "is": "a molecule of Cl₂", "lengths_Å": {"Cl49–Cl50": 1.99}, "bonded_neighbours_Å": {"Cl49": "Cl50 1.99", "Cl50": "Cl49 1.99"}, "bader_charges_e": {"Cl49": 0.0, "Cl50": 0.0}, "homo_lumo_gap_eV": {"r²SCAN+rVV10": 3.47, "HSE06-D3(BJ)": 4.75}}, {"state": "the path's start", "is": "a minimum", "energy_eV": -0.29, "lengths_Å": {"Cl49–Cl50": 2.05, "Se33–Cl49": 3.93}, "bonded_neighbours_Å": {"Se33": "Mo20 2.53, Mo21 2.53, Mo17 2.53", "Cl49": "Cl50 2.05", "Cl50": "Cl49 2.05"}, "bader_charges_e": {"Se33": -0.52, "Cl49": -0.05, "Cl50": -0.09, "sum over the atoms from the gas": -0.14}, "gap_eV": {"r²SCAN+rVV10": 1.64, "HSE06-D3(BJ)": 2.0}, "dipole_e_Å": -0.29}, {"state": "the saddle", "is": "a saddle", "energy_eV": 0.77, "lengths_Å": {"Cl49–Cl50": 3.21, "Se33–Cl49": 3.41}, "imaginary_wavenumber_per_cm": 91, "bonded_neighbours_Å": {"Se33": "Mo20 2.52, Mo17 2.53, Mo21 2.53", "Cl49": "Se38 2.23", "Cl50": "none"}, "bader_charges_e": {"Se33": -0.42, "Cl49": -0.24, "Cl50": -0.57, "sum over the atoms from the gas": -0.82}, "gap_eV": {"r²SCAN+rVV10": 0.59, "HSE06-D3(BJ)": 1.01}, "dipole_e_Å": -0.84, "other_bonds_since_the_reactants": "Se38–Cl49 formed"}, {"state": "the path's end", "is": "a minimum", "energy_eV": 0.52, "lengths_Å": {"Cl49–Cl50": 4.82, "Se33–Cl49": 3.92}, "bonded_neighbours_Å": {"Se33": "Mo20 2.52, Mo17 2.54, Mo21 2.57", "Cl49": "Se38 2.23", "Cl50": "none"}, "bader_charges_e": {"Se33": -0.36, "Cl49": -0.29, "Cl50": -0.57, "sum over the atoms from the gas": -0.86}, "gap_eV": {"r²SCAN+rVV10": 0.67, "HSE06-D3(BJ)": 1.05}, "dipole_e_Å": -0.69, "other_bonds_since_the_reactants": "Se38–Cl49 formed"}]}, "structures": {"about": "Positions in Å of the reacting groups and the atoms that hold them, with the vacuum along +z. The minima and saddles are r²SCAN+rVV10's. The slab is periodic in its plane, so two bonded atoms may be printed a cell apart.", "the path's start": "Mo17 0.00 1.91 7.66; Mo20 1.66 -0.95 7.66; Mo21 3.31 1.90 7.66; Se33 1.66 0.95 9.32; Se38 3.31 3.82 9.28; Cl49 2.82 3.52 12.06; Cl50 2.36 3.25 14.04", "the saddle": "Mo17 0.02 1.92 7.67; Mo20 1.66 -0.94 7.68; Mo21 3.31 1.86 7.66; Se33 1.65 0.96 9.34; Se38 3.29 3.81 9.18; Cl49 2.75 3.51 11.33; Cl50 0.03 1.93 11.96", "the path's end": "Mo17 0.02 1.92 7.68; Mo20 1.65 -0.93 7.68; Mo21 3.32 1.86 7.65; Se33 1.65 0.95 9.37; Se38 3.32 3.81 9.13; Cl49 3.31 3.89 11.36; Cl50 0.25 0.18 11.66"}, "run_times": ["search for the step's paths with the learned potential PET-MAD and D3(BJ) (50 atoms): 436 s on 16 vCPUs (AMD EPYC).", "starts for a second search with the learned potential PET-MAD and D3(BJ) (50 atoms): 69 s on 8 vCPUs (AMD EPYC).", "searches for saddles and their ends with a learned potential, and not DFT (50 atoms): 20 s on one shared H100.", "single points on a second search's paths with the learned potential PET-MAD and D3(BJ) (50 atoms): 19 s on 4 vCPUs (AMD EPYC).", "r²SCAN+rVV10 relaxation, with the learned potential PET-MAD choosing the steps, 9 runs (48 to 50 atoms): 97 to 368 s each on 16 vCPUs (AMD EPYC 9755, Intel Xeon, Intel Xeon Platinum 8488C).", "r²SCAN+rVV10 single point, with a search for lower electronic states, 12 runs (48 to 50 atoms): 215 to 569 s each on 16 vCPUs (AMD EPYC, AMD EPYC 9755, Intel Xeon, Intel Xeon 6975P-C, Intel Xeon Platinum 8488C).", "r²SCAN+rVV10 relaxation of a molecule in the DFT code, with the learned potential PET-MAD choosing the steps (2 atoms): 10 s on 8 vCPUs (AMD EPYC).", "r²SCAN+rVV10 single point of a molecule in the DFT code, with a search for lower electronic states (2 atoms): 13 s on 8 vCPUs (AMD EPYC).", "r²SCAN+rVV10 search for saddles and their ends in the DFT code, with the learned potential PET-MAD choosing the steps (50 atoms): 2,893 s on 16 vCPUs (Intel Xeon).", "rev-vdW-DF2 single point of a molecule in the DFT code, with a search for lower electronic states (2 atoms): 9 s on 8 vCPUs (AMD EPYC).", "RPBE single point of a molecule in the DFT code, with a search for lower electronic states (2 atoms): 5 s on 8 vCPUs (AMD EPYC).", "HSE06-D3(BJ) single point of a molecule in the DFT code, with a search for lower electronic states (2 atoms): 9 s on 8 vCPUs (AMD EPYC).", "rev-vdW-DF2 single point, with a search for lower electronic states (48 atoms): 106 s on 16 vCPUs (Intel Xeon).", "RPBE single point, with a search for lower electronic states (48 atoms): 58 s on 16 vCPUs (AMD EPYC).", "HSE06-D3(BJ) single point, with a search for lower electronic states (48 atoms): 1,102 s on 16 vCPUs (AMD EPYC).", "rev-vdW-DF2 single points on 3 structures in the DFT code, with a search for lower electronic states (50 atoms): 1,110 s on 16 vCPUs (Intel Xeon).", "RPBE single points on 3 structures in the DFT code, with a search for lower electronic states (50 atoms): 796 s on 16 vCPUs (Intel Xeon).", "HSE06-D3(BJ) single points on 3 structures in the DFT code, with a search for lower electronic states (50 atoms): 5,574 s on 16 vCPUs (Intel Xeon).", "r²SCAN+rVV10 force constants by finite differences in the DFT code, 4 runs (48 to 50 atoms): 611 to 928 s each on 16 vCPUs (AMD EPYC 9755).", "r²SCAN+rVV10 force constants by finite differences in the DFT code (2 atoms): 23 s on 8 vCPUs (AMD EPYC)."]}